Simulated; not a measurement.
{"formula": "Tm2In", "space_group": "P6_3/mmc", "property": "magnetic ground state among collinear orders", "method": {"name": "r²SCAN", "program": "our DFT code", "known_error": "On metals with no moment on V to Ni or in an f shell in our tests, it told rightly whether a magnet has a net moment or is an antiferromagnet in 4 of 7, gave moments to 7 of 18 that have no magnetic order, and made weak magnets' moments several times too large. Its competing phases and elements may have used one too. Put on one zero, their energies agreed within 0.13 meV per atom in nine of ten, but about one magnetic run in fifty ended in another state."}, "notes": ["The moments are spins alone, and a site's is that within a sphere whose radius is about 0.4 of its atom's shortest bond.", "A label such as Tm1 counts that element's sites, in the structure's order.", "The polarisation is averaged over about 0.1 eV.", "Tm is calculated as trivalent, with its 4f electrons held in the core, so their moment and levels are left out. Its PAW file is pslibrary's, regenerated with an added f projector that was set by agreement with VASP."], "caution": "Some of these results are doubtful; see the notes after them.", "values": {"magnetic_order_without_4f_moments": "ferromagnetic", "kind_of_order_is_decided_in_this_method": false, "net_moment_without_4f_moments_μB_per_formula_unit": 0.61, "magnetisation_without_4f_moments_T": 0.089, "site_moments_without_4f_moments_μB": {"Tm1": 0.21, "Tm2": 0.12, "In": -0.03}, "spin_polarisation_at_fermi_level_percent_without_4f_moments": 49, "list_of_orders": [{"order": "parallel spins", "energy_meV_per_magnetic_atom": 0}, {"order": "spins opposed in half of the Tm1–Tm1 pairs at 3.31 Å", "energy_meV_per_magnetic_atom": 1.6}, {"order": "no moments", "energy_meV_per_magnetic_atom": 3.1}]}, "structure": {"cell": {"a": 5.282, "c": 6.619}, "sites": [["Tm", "2a", 0, 0, 0], ["Tm", "2c", "1/3", "2/3", 0.25], ["In", "2d", "1/3", "2/3", 0.75]], "relaxed_in": "r²SCAN", "starting_structure": "a measured one from the Crystallography Open Database"}, "ground_state": {"method": "r²SCAN", "program": "our DFT code", "energy_above_hull_meV_per_atom": 0}, "notes_on_the_results": {"notes": ["By their coarse meshes of k-points, the list's energies can be several meV off.", "Its only moments lie outside the 4f shells of Tm. The real crystal's order would be set by the 4f moments, which are left out.", "The magnetic order is undecided, since the lowest states are too close to rank with confidence. One of them has opposed spins and no net moment, and the values are for another. DFT often gives a metal weak moments, outside its 4f shells, that the real one lacks, so this one's may not be real.", "No state is clearly lower than this one, of those found from seven collinear starts. The list's distances and energies, per Tm, are from rougher runs with fewer k-points, on the structure relaxed from parallel spins. With the two compared states relaxed and with the full k-points, the best other state lies 0.9 meV per Tm higher. One rougher run, whose opposed spins are slight within the atomic spheres, ended 1.5 meV per Tm above parallel spins, and isn't counted among the other states."]}}